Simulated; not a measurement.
{"formula": "KBa4Sb3O12", "space_group": "Im-3m", "property": "refractive index and optical absorption", "method": {"name": "r²SCAN by independent particles, moved to HSE06's gap, without excitons, local fields, phonons or spin–orbit coupling", "program": "dft", "known_error": "In our tests on 54 crystals with direct gaps over 1.2 eV, it missed the refractive index measured below the gap by 3% on average, while Abbe numbers were about a quarter too high, and absorption near the edge was often only half the measured."}, "notes": ["If p, d or f levels of Sb form a band edge, spin–orbit coupling mixes them, which can brighten a weak or forbidden transition, though not one that parity forbids.", "The onsets share the error of HSE06's gap. In our tests on 31 oxides and halides of Zn, Cd, Ga, In, Ge, Sn or Sb, HSE06's gap was nearly always narrower than the measured one, by 0.55 eV on average.", "The remaining notes are on the crystal's structure and ground state.", "The gap in r²SCAN is typically 20 to 30% too narrow, by our tests."], "values": {"refractive_index_at_long_wavelengths": 1.94, "electronic_permittivity": 3.78, "refractive_index_at_589_nm": 1.98, "abbe_number": 37, "onset_of_direct_absorption_at_1_per_μm_eV": 4.52, "onset_above_band_gap_eV": 0.6, "onset_of_direct_absorption_at_10_per_μm_eV": 5.2, "direct_absorption_at_589_nm_per_μm": 0, "efficiency_of_an_ideal_solar_cell_0.5_μm_thick_by_direct_absorption_percent": 0.0}, "structure": {"cell": {"a": 8.437}, "sites": [["K", "2a", 0, 0, 0], ["Ba", "8c", 0.25, 0.25, 0.25], ["Sb", "6b", 0, 0.5, 0.5], ["O", "12d", 0.25, 0, 0.5], ["O", "12e", 0.279, 0, 0]], "relaxed_in": "r²SCAN", "starting_structure": "a calculated one from the Alexandria database"}, "ground_state": {"method": "r²SCAN", "program": "dft", "energy_above_hull_meV_per_atom": 14, "magnetic_order": "none"}, "notes_on_the_results": {"notes": ["Every transition is moved up by 1.02 eV, which makes the least direct gap 3.96 eV, as in HSE06. The band gap in HSE06 is 3.92 eV, and without phonons nothing is absorbed between the two. The calculated cell is nearly 4 copies of a smaller one, whose bands it folds together, so the least direct gap here may be an indirect gap of that smaller cell.", "The transition across r²SCAN's least direct gap, at Γ in this cell's folded zone, is forbidden or nearly so: its Kane energy 2|p|²/m is under 0.01 eV. The first transition at that point whose mean Kane energy is 1 eV or more lies 0.55 eV higher.", "Direct absorption that is under 1 per μm, but can still matter in a thick piece, begins at the least direct gap of 3.96 eV.", "Up to 11 eV, the mean ε₂, smoothed by 0.1 eV, has peaks of 2.2 at 6.6 eV, 6.1 at 8.8 eV and 4.8 at 10.2 eV."]}, "run_times": {"this_property": ["HSE06 single point (20 atoms, 32 k-points): 54 s on 16 vCPUs (Intel Xeon).", "r²SCAN single point with independent-particle optics (20 atoms, 4×4×4 k-mesh, 166 bands, k·p interpolation between the k-points): 35 s on 4 vCPUs (Intel Xeon).", "r²SCAN single point with independent-particle optics (20 atoms, 4×4×4 k-mesh, 1 k-point for the optics, 53 empty bands): 18 s on 4 vCPUs (Intel Xeon).", "Together these used 18 vCPU-minutes."]}}